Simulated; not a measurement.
{"formula": "MoN2", "space_group": "P-6m2", "property": "Seebeck coefficient against doping and temperature", "of": {"carriers": "electrons"}, "method": {"name": "Boltzmann equation at a constant relaxation time, on r²SCAN's bands with spin–orbit coupling", "program": "The DFT code and BoltzTraP2 26.3.1", "known_error": "In our tests on 18 doped crystals with gaps under 1 eV in r²SCAN, it missed 76 measured coefficients by 24 μV/K in the median, and nine in ten by under 100."}, "notes": ["BoltzTraP2 interpolated the bands from 260 k-points that symmetry leaves distinct, and misses further points near the edges by about 1 meV.", "Each mass is that of one parabolic band with as many electrons and the same conductivity or Seebeck coefficient. Those are of the electrons alone, and count the undoped crystal's own among them.", "The values without an axis are for grains of all orientations side by side.", "While one sign of carrier conducts, the coefficient depends on how the relaxation time changes with energy, and not on its length. The second set of values has scattering in proportion to the density of states, which in doped crystals missed measurements by more, nearly always falling short, and sometimes had the wrong sign.", "Doping only moves the Fermi level in the static crystal's bands, which is crude at 10²¹ per cm³. Phonon drag and polarons are left out, and whether the crystal can be so doped or so heated isn't calculated."], "caution": "Some of these results are doubtful; see the notes after them.", "values": {"net_doping_per_cm3": [1e+18, 1e+19, 1e+20, 1e+21], "seebeck_coefficient_microvolt_per_K": {"300 K": [-524, -329, -162, -86], "600 K": [-674, -477, -291, -154], "900 K": [-631, -566, -374, -204]}, "seebeck_coefficient_with_scattering_by_density_of_states_microvolt_per_K": {"300 K": [-444, -251, -82, -16], "600 K": [-553, -356, -170, -51], "900 K": [-133, -428, -244, -96]}, "seebeck_coefficient_by_axis_microvolt_per_K": {"a": {"300 K": [-518, -322, -152, -81], "600 K": [-660, -464, -278, -150], "900 K": [-653, -557, -366, -201]}, "c": {"300 K": [-562, -368, -213, -97], "600 K": [-726, -528, -337, -166], "900 K": [-569, -592, -398, -211]}}, "conductivity_over_relaxation_time_1e18_per_ohm_m_s": {"300 K": [0.044, 0.44, 4.1, 33], "600 K": [0.037, 0.37, 3.6, 32], "900 K": [0.037, 0.33, 3.2, 30]}, "conductivity_over_relaxation_time_by_axis_1e18_per_ohm_m_s": {"a": {"300 K": [0.057, 0.57, 5.2, 36], "600 K": [0.045, 0.44, 4.2, 35], "900 K": [0.041, 0.37, 3.6, 32]}, "c": {"300 K": [0.018, 0.18, 1.9, 28], "600 K": [0.023, 0.23, 2.4, 27], "900 K": [0.029, 0.24, 2.4, 25]}}, "undoped_seebeck_coefficient_microvolt_per_K": {"600 K": 193, "900 K": 141}, "undoped_seebeck_coefficient_with_scattering_by_density_of_states_microvolt_per_K": {"600 K": 707, "900 K": 503}, "undoped_seebeck_coefficient_by_axis_microvolt_per_K": {"a": {"600 K": 25, "900 K": 36}, "c": {"600 K": 509, "900 K": 323}}, "undoped_conductivity_over_relaxation_time_1e18_per_ohm_m_s": {"600 K": 0.0004, "900 K": 0.021}, "undoped_conductivity_over_relaxation_time_by_axis_1e18_per_ohm_m_s": {"a": {"600 K": 0.0004, "900 K": 0.02}, "c": {"600 K": 0.00042, "900 K": 0.023}}, "undoped_carriers_of_each_sign_per_cm3": {"600 K": 4000000000000000.0, "900 K": 2.3e+17}, "fermi_level_above_the_conduction_band_bottom_eV": {"300 K": [-0.09, -0.02, 0.06, 0.19], "600 K": [-0.25, -0.13, 0.0, 0.17], "900 K": [-0.44, -0.27, -0.09, 0.12]}, "conductivity_mass_in_electron_masses": {"300 K": [0.64, 0.65, 0.68, 0.85], "600 K": [0.75, 0.76, 0.78, 0.88], "900 K": [0.86, 0.86, 0.87, 0.94]}, "seebeck_mass_in_electron_masses": {"300 K": [1.3, 1.3, 1.5, 3.0], "600 K": [2.0, 2.0, 2.2, 3.2], "900 K": [2.7, 2.7, 2.8, 3.3]}, "highest_power_factor_over_relaxation_time_1e10_W_per_m_K2_s": {"300 K": 24, "600 K": 76, "900 K": 120}, "doping_at_that_power_factor_per_cm3": {"300 K": 1e+21, "600 K": 1e+21, "900 K": 1e+21}, "seebeck_coefficient_at_that_power_factor_microvolt_per_K": {"300 K": -86, "600 K": -154, "900 K": -204}, "with_a_coefficient_of_at_least_100_microvolt_per_K": {"highest_power_factor_over_relaxation_time_1e10_W_per_m_K2_s": {"300 K": 18}, "doping_at_that_power_factor_per_cm3": {"300 K": 5e+20}, "seebeck_coefficient_at_that_power_factor_microvolt_per_K": {"300 K": -101}}, "gap_of_these_bands_eV": 0.98}, "structure": {"cell": {"a": 2.906, "c": 3.876}, "sites": [["Mo", "1a", 0, 0, 0], ["N", "2h", "1/3", "2/3", 0.3205]], "relaxed_in": "r²SCAN", "starting_structure": "a calculated one from the Open Quantum Materials Database"}, "ground_state": {"method": "r²SCAN", "program": "dft", "energy_above_hull_meV_per_atom": 41, "magnetic_order": "none"}, "notes_on_the_results": {"notes": ["The undoped crystal's own electrons and holes change the coefficient by 10 μV/K or more up to 10¹⁸ per cm³ at 900 K, and the second set's often at heavier doping and lower temperature too. Those values hang on the gap, and on giving electrons and holes the same relaxation time. r²SCAN usually makes a gap too narrow. HSE06 gives these bands a gap of 1.17 eV.", "The bands have a gap of 0.98 eV, against a gap of 1.04 eV without spin–orbit coupling.", "Within 0.3 eV of their bottom, the conduction bands have minima at K (2 valleys), at Γ (one valley, 0.09 eV higher), at a point near k = (0.29, 0.28, 0.5) (6 valleys, with one spin, 0.18 eV higher), at Γ (one valley, 0.22 eV higher) and further off at other points. Here k is in the reciprocal axes of the conventional cell. Valleys with a barrier of under 15 meV between them count as one. Where the coupling parts the spins, a valley that is named for a point may lie beside it.", "The undoped values hang on the gap, and the coefficient above all on the assumption that electrons and holes have the same relaxation time. At 600 K they hold only for a perfect crystal, since a real one's defects can outnumber so few carriers. At 300 K the gap is too wide for the sums to give them.", "The highest power factor is sought among the dopings of 10¹⁷ to 10²¹ per cm³ that give the coefficient the carriers' own sign, and leave the Fermi level within 0.5 eV of the gap. At 300, 600 and 900 K it is still rising at one of those limits. At 300 K its coefficient is under 100 μV/K in size, so the carriers' own conduction of heat would leave a poor thermoelectric.", "The remaining notes are on the crystal's structure and ground state.", "Another structure of this formula, one built by analogy in space group P6_3/mmc, lies 10 meV per atom below the crystal.", "At its size, the gap in r²SCAN is typically 20 to 40% too narrow, by our tests, and can be under half the real one."]}, "run_times": {"this_property": ["r²SCAN+SOC single point with band energies, 3 runs (3 atoms, 384 k-points): from 8 s (bands at 36 k-points) to 14 s (bands at 134 k-points) on 4 vCPUs (AMD EPYC), summing to 35 s.", "BoltzTraP2, band interpolation and Boltzmann transport (3 atoms, 6 bands, 260 irreducible k-points): 12 s on 4 vCPUs (AMD EPYC).", "BoltzTraP2, band interpolation and search for valleys (3 atoms, 6 bands, 260 irreducible k-points): 9 s on 4 vCPUs (AMD EPYC).", "Together these used 3.7 vCPU-minutes."]}}